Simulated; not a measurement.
{"formula": "LaPrMgPb", "space_group": "F-43m", "property": "vacancy", "of": {"defect": "Pr vacancy", "charge": 0}, "method": {"name": "r²SCAN supercell, relaxed in a fixed cell", "program": "our DFT code", "known_error": "In 25 pure metals the vacancy's energy was 0.3 eV from the measured one on average and up to 1.1 eV off; no alloy or metallic compound was checked, and of magnetic compounds only two oxides, whose O vacancies were 0.3 and 0.9 eV too high."}, "notes": ["It is in a supercell of 48 atoms that repeats every 11.2 Å.", "Its cell was run without spin, so no moment was looked for.", "The 4f electrons of Pr are held in the core, so their moments are left out, and their number can't change beside a vacancy.", "In the compound the chemical potential of Pr is at most its element's, and wherever it is lower, the vacancy costs less by as much.", "The values leave out spin–orbit coupling.", "The remaining notes are on the crystal's structure and ground state.", "Pr is calculated as trivalent, with its 4f electrons held in the core, so their moment and levels are left out. Its PAW file is pslibrary's, regenerated with an added f projector that was set by agreement with VASP.", "The ground state's values with spin–orbit coupling are our DFT code's without it, plus the changes that VASP finds in r²SCAN, since our DFT code can't add it with our PAW files that hold 4f electrons in the core."], "caution": "Some of these results are doubtful; see the notes after them.", "structure": {"cell": {"a": 7.9}, "sites": [["La", "4a", 0, 0, 0], ["Pr", "4b", 0.5, 0.5, 0.5], ["Mg", "4c", 0.25, 0.25, 0.25], ["Pb", "4d", 0.75, 0.75, 0.75]], "relaxed_in": "r²SCAN", "starting_structure": "a calculated one from the Alexandria database"}, "values": {"formation_energy_with_its_atom_put_in_its_element_eV": 1.17, "the_same_with_no_atom_moved_eV": 1.39, "element_as": "double hcp Pr (space group P6_3/mmc)", "change_of_net_moment_without_4f_moments_muB": null}, "ground_state": {"method": "r²SCAN", "program": "our DFT code", "energy_above_hull_meV_per_atom": 110, "magnetic_order_without_4f_moments": "none"}, "notes_on_the_results": {"notes": ["Relaxing moves the nearest atoms: 4 Mg by 0.17 to 0.42 Å inwards; 4 Pb by between 0.16 Å inwards and 0.11 Å outwards; 6 La by between 0.10 Å inwards and 0.05 Å outwards.", "One Pb lies 8.6 Å away, about as far as the supercell reaches, yet its bond to one Mg, which is 6.6 Å from the defect, goes from 3.95 to 4.11 Å. So the distortion may be that of the defect and its copies together, and a lone one's may differ. A learned potential (PET-OMat) gave DFT its first guess, and found no other low minimum by pushing the atoms around this vacancy. From the undistorted crystal, DFT reached the same energy."]}, "run_times": {"this_property": ["The learned potential PET-OMat, relaxations of a supercell with a vacancy (47 atoms, 1 defect position): 25 s on 16 vCPUs (AMD EPYC).", "Our DFT code, r²SCAN relaxation in a fixed cell, 3 runs (18 k-points): from 1.7 min (48 atoms, 5 steps) to 2.3 min (47 atoms, 7 steps) on 16 vCPUs (Intel Xeon), summing to 5.8 min.", "Our DFT code, r²SCAN single point, 3 runs: from 40 s (4 atoms, 1,620 k-points) to 2.9 min (47 atoms, 135 k-points) on 16 vCPUs (Intel Xeon), summing to 4.6 min.", "Our DFT code, r²SCAN single point (4 atoms, 216 k-points): 35 s on 4 vCPUs (Intel Xeon).", "Together these used 2.9 vCPU-hours.", "Its runs, timed or not, include those on the perfect crystal, but not any shared ones behind its element's energy."]}}